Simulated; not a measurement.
{"formula": "Y2Te3", "space_group": "Fddd", "property": "effective masses", "method": {"name": "r²SCAN+rVV10 without spin–orbit coupling or phonons, as the bare bands' conductivity masses, averaged over each edge's carriers at 300 K", "program": "The DFT code and BoltzTraP2 26.3.1", "known_error": "In our tests against HSE06 with spin–orbit coupling, r²SCAN's mean masses were 8% off for the electrons of 12 semiconductors and 13% off for the holes of nine, which were mostly too light."}, "notes": ["A carrier's mass is the harmonic mean over directions.", "The distance to the next band is the least at one k-point, among the states within 0.1 eV of the edge.", "Spin–orbit coupling on its heavy atoms can change the masses markedly.", "Coordinates of k are in the reciprocal axes of the conventional cell.", "The remaining notes are on the crystal's structure and ground state.", "Without spin–orbit coupling, a narrow gap in r²SCAN+rVV10 of a compound of Sb, Te, Hg or Tl can be too wide as well as too narrow.", "With spin–orbit coupling a gap in r²SCAN+rVV10 is usually too narrow, so it needn't be nearer the real one than the gap without."], "caution": "The crystal's structure or ground state is in some doubt; see the notes after the results.", "values": {"electron_mass_mₑ": 0.34, "electron_masses_by_direction_mₑ": {"along a": 0.34, "along c": 0.35, "along b": 0.35}, "electron_density_of_states_mass_mₑ": 0.94, "effective_density_of_conduction_states_at_300_K_per_cm3": 2.3e+19, "conduction_bottom_at": "zone-boundary point k = (0, 1, 0)", "distance_to_the_next_conduction_band_eV": 0.0, "hole_mass_mₑ": 0.5, "hole_masses_by_direction_mₑ": {"along a": 0.49, "along b": 0.5, "along c": 0.53}, "hole_density_of_states_mass_mₑ": 0.84, "effective_density_of_valence_states_at_300_K_per_cm3": 1.9e+19, "valence_top_at": "Γ", "distance_to_the_next_valence_band_eV": 0.0}, "structure": {"origin_choice": 2, "cell": {"a": 8.683, "b": 12.256, "c": 26.016}, "sites": [["Y", "16g", 0.125, 0.125, 0.042], ["Y", "16g", 0.125, 0.125, 0.3755], ["Te", "16e", 0.3774, 0.125, 0.125], ["Te", "32h", 0.1242, 0.3757, 0.2081]], "relaxed_in": "r²SCAN+rVV10", "starting_structure": "a calculated one from the Materials Project"}, "ground_state": {"method": "r²SCAN+rVV10", "program": "dft", "energy_above_hull_meV_per_atom": 0, "magnetic_order": "none"}, "notes_on_the_results": {"notes": ["The conduction band comes within 0.02 eV of its bottom at Γ too.", "Two bands meet at the conduction bottom.", "The remaining notes are on the crystal's structure and ground state.", "The ground state's band edges weren't searched for again with spin–orbit coupling, so its gap with that may be too wide."]}, "run_times": {"this_property": ["r²SCAN+rVV10 single point with band energies, 6 runs (20 atoms, 32 k-points): from 13 s (bands at 26 k-points) to 59 s (bands at 320 k-points) on 16 vCPUs (AMD EPYC), summing to 4.3 min.", "BoltzTraP2, band interpolation and Boltzmann transport (20 atoms, 7 bands, 629 irreducible k-points): 8 s on 4 vCPUs (AMD EPYC).", "Together these used 70 vCPU-minutes."]}}